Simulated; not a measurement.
{"formula": "PdIrSe6", "space_group": "P-1", "property": "Mössbauer parameters", "of": {"nucleus": "193Ir"}, "method": {"name": "r²SCAN+rVV10", "program": "dft", "known_error": "These runs use the DFT code's usual PAW data, as the ground state did."}, "notes": ["The hyperfine field rests on the calculated magnetic order, leaves out its orbital and dipolar parts, which can be as large, and isn't given as a value. It has hardly been tested at this nucleus, and may be several times off.", "Spin–orbit coupling is left out, which can move the gradients at and beside Ir. In our tests it moved some heavy elements' by next to nothing, and Bi's in Bi₂Se₃ by over half.", "The gradients are those of the magnetic state, whose order, uneven filling of the orbitals or slight distortion can give a site a gradient or an asymmetry that the structure's symmetry forbids.", "Where the asymmetry is near 1, the signs and Vzz's axis say little.", "The remaining notes are on the crystal's structure and ground state.", "r²SCAN+rVV10 can choose the wrong magnetic order, or give one to a crystal that really has none."], "caution": "The crystal's structure or ground state is in some doubt; see the notes after the results.", "values": {"sites": {"Ir": {"isomer_shift_mm_per_s": -0.59, "quadrupole_splitting_mm_per_s": 1.31, "Vzz_1e21_V_per_m2": 7.68, "asymmetry": 0.82, "Vzz_axis": "at 90° to its shortest bond (to Se)", "contact_hyperfine_field_T": null}}}, "structure": {"cell": {"a": 5.903, "b": 5.888, "c": 5.911, "alpha": 100.33, "beta": 113.24, "gamma": 91.11}, "sites": [["Pd", "1a", 0, 0, 0], ["Ir", "1e", 0.5, 0.5, 0], ["Se", "2i", 0.0601, 0.3556, 0.8666], ["Se", "2i", 0.329, 0.8594, 0.8666], ["Se", "2i", 0.4416, 0.3426, 0.5634]], "relaxed_in": "r²SCAN+rVV10", "starting_structure": "a calculated one from the Alexandria database"}, "ground_state": {"method": "r²SCAN+rVV10", "program": "dft", "energy_above_hull_meV_per_atom": 40, "magnetic_order": "antiferromagnetic"}, "notes_on_the_results": {"notes": ["The parameters are for atoms at rest. Velocities are for the γ ray of 73 keV. The splitting has the sign of eQVzz, for the ground level's tabulated quadrupole moment Q of +751 mb (Stone, IAEA, INDC(NDS)-0833, 2021).", "At Ir the calculation gives a contact hyperfine field of zero.", "By Löwdin's projections in the DFT code, Ir's d orbitals hold 7.88 electrons, and dxy + dx²−y² − (dxz + dyz)/2 − dz² is +0.09, with z along the axis of Vzz. These counts move charge from anions to cations, so they compare only between sites with like neighbours, and to about 0.03 electron. A positive imbalance makes Vzz more positive, but uneven p orbitals, which aren't counted, often outweigh it.", "The isomer shift is against Ir metal, from the density at the nucleus by a straight line that is fitted to the measured shifts of 7 sites. So few sites make the known error itself unsure, and five of them are complex ions, which we calculated in salts of our own choice.", "The remaining notes are on the crystal's structure and ground state.", "The ground state's band edges weren't searched for again with spin–orbit coupling, so its gap with that may be too wide.", "In r²SCAN+rVV10, a gap as narrow as this crystal's is often half the real one, or less."]}, "run_times": {"this_property": ["r²SCAN+rVV10 single point with electric field gradients (16 atoms, 288 k-points, spin-polarised): 4.4 min on 16 vCPUs (Intel Xeon).", "r²SCAN+rVV10 single point (16 atoms, 288 k-points, spin-polarised): 1.8 min on 16 vCPUs (AMD EPYC).", "Together these used 99 vCPU-minutes."]}}